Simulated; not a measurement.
{"formula": "HfPd2Si2", "space_group": "I4/mmm", "property": "band gap", "method": {"name": "HSE06, without phonons or spin–orbit coupling", "program": "dft", "known_error": "In our tests HSE06 closed several narrow gaps, of up to 0.3 eV, and an optical one of 0.75 eV. A zero can also be false where the real crystal has a lower symmetry."}, "values": {"band_gap_eV": 0.0}, "structure": {"cell": {"a": 3.911, "c": 10.204}, "sites": [["Hf", "2a", 0, 0, 0], ["Pd", "4d", 0, 0.5, 0.25], ["Si", "4e", 0, 0, 0.3894]], "relaxed_in": "r²SCAN", "starting_structure": "a calculated one from the Alexandria database"}, "ground_state": {"method": "r²SCAN", "program": "dft", "energy_above_hull_meV_per_atom": 81, "band_gap_eV": 0.0, "band_gap_with_spin_orbit_eV": 0.0, "magnetic_order": "none"}, "run_times": {"this_property": ["HSE06 single point with band energies (5 atoms, 243 k-points, bands at 12 k-points): 18 s on 16 vCPUs (AMD EPYC)."]}}